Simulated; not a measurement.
{"formula": "Zr4ZnC2", "space_group": "Cmcm", "property": "orbital make-up of the electronic states", "method": {"name": "r²SCAN, with Löwdin's projections of the states", "program": "our DFT code", "known_error": "In our tests on 61 crystals, our DFT code and VASP agreed within 0.05 eV on a centre and 1 point on a share nine times in ten, but another choice of orbitals often changes a share by 10 to 60% of itself, and typically moves a centre by 0.1 eV, or by 0.3 for an early metal's d and 0.7 for a metal's p."}, "notes": ["Our DFT code projects the states on free atoms' orbitals, made orthogonal by Löwdin's method, and our own script averages over energy, so counts and shares are approximate.", "A shell's centre is the mean energy of the middle 80% of its filled states, over all its element's atoms, and its marks are the means around their 10% and 90% points. Its count includes its share of the bonds, so a formally empty shell has one too.", "In our tests against measurement (in arXiv:1505.05245 and arXiv:2007.11150), r²SCAN put the d states of Zn and Cd 1.6 to 3.2 eV too high.", "Energies are from the Fermi level, and states are counted down to −17 eV. A shell may have gaps between its marks, so its centre is a mean and needn't be a level. Weight in a distant band can pull a mark far out, and the centre too.", "Densities of states are of both spins, and are converged to about 5%, except beside narrow peaks and in dips. Those at the Fermi level are averaged over about 0.1 eV, so beside a steep edge they take in its tail.", "The rest of the states lies in shells that aren't named, such as most elements' outer s, or in no orbital, as between the atoms. Most metals' empty p shells aren't projected on, so their neighbours' counts and shares take in part of that weight."], "structure": {"cell": {"a": 3.415, "b": 11.327, "c": 11.9}, "sites": [["Zr", "4a", 0, 0, 0], ["Zr", "4c", 0, 0.4269, 0.25], ["Zr", "8f", 0, 0.2615, 0.6072], ["Zn", "4c", 0, 0.1121, 0.25], ["C", "8f", 0, 0.3635, 0.0596]], "relaxed_in": "r²SCAN", "starting_structure": "a calculated one from the Alexandria database"}, "values": {"filled_shells": {"Zr 4d": {"electrons_per_atom": 3.0, "centre_eV": -2.05, "lower_mark_eV": null, "upper_mark_eV": -0.4}, "Zn 3d": {"electrons_per_atom": 9.9, "centre_eV": -7.17, "lower_mark_eV": -7.3, "upper_mark_eV": -7.1}, "C 2p": {"electrons_per_atom": 3.3, "centre_eV": -2.81, "lower_mark_eV": -4.1, "upper_mark_eV": -1.7}}, "states_at_the_fermi_level_per_eV_per_atom": 0.46, "mean_states_per_eV_per_atom_in_ranges_from_the_fermi_level": {"−1.5 to 0 eV": 0.72, "−0.3 to 0 eV": 0.54, "0 to 0.3 eV": 0.47, "0 to 1.5 eV": 0.42}, "shares_at_the_fermi_level_percent": {"Zr 4d": 82, "C 2p": 6, "Zn 3d": 1, "the rest": 11}, "states_at_the_fermi_level_per_eV_per_atom_of_its_element": {"Zr 4d": 0.66, "Zn 3d": 0.026, "C 2p": 0.1}}, "ground_state": {"method": "r²SCAN", "program": "our DFT code", "energy_above_hull_meV_per_atom": 33, "magnetic_order": "none"}, "notes_on_the_results": {"notes": ["Part of Zr 4d lies far down, among the s bands, which pull its lower mark down to −6.4 eV, so that isn't given as a value.", "Within 1.5 eV of the Fermi level the density of states, per eV and atom and averaged over about 0.1 eV, is highest (0.89) at −1.15 eV. It stays above half of that from −1.48 to +0.33 eV. Within 1.5 eV of the Fermi level it is lowest (0.33) at +0.80 eV."]}, "run_times": {"this_property": ["Our DFT code, r²SCAN single point with density of states (14 atoms, 363 k-points, 2,400-point k-mesh for the density of states): 55 s on 16 vCPUs (AMD EPYC)."]}}